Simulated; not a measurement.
{"formula": "Y3HfAl8", "space_group": "P3m1", "property": "electric field gradients and quadrupole couplings", "method": {"name": "r²SCAN", "program": "dft", "known_error": "In our tests on 74 crystals, 83 quadrupole couplings of various elements lay typically 10% from the measured ones, and within 25% four times in five, though small ones can be far off."}, "notes": ["The gradients are for atoms at rest. Vzz is the tensor's principal value of largest size. A coupling is the size of eQVzz/h, for the isotope's tabulated quadrupole moment Q (Stone, IAEA, INDC(NDS)-0833, 2021). A site's number counts its element's sites in the structure's order.", "Spin–orbit coupling is left out, which can move the gradients at and beside Hf. In our tests it moved some heavy elements' by next to nothing, and Bi's in Bi₂Se₃ by over half."], "caution": "Some of these results are doubtful; see the notes after them.", "values": {"sites": {"Y1": {"Vzz_1e21_V_per_m2": 0.8, "asymmetry": 0.0}, "Y2": {"Vzz_1e21_V_per_m2": -1.12, "asymmetry": 0.0}, "Y3": {"Vzz_1e21_V_per_m2": -3.27, "asymmetry": 0.0}, "Hf": {"Vzz_1e21_V_per_m2": -2.43, "asymmetry": 0.0, "isotope": "177Hf", "quadrupole_coupling_size_MHz": 198, "highest_NQR_line_MHz": 42.5}, "Al1": {"Vzz_1e21_V_per_m2": 2.34, "asymmetry": 0.0, "Vzz_axis": "along c", "isotope": "27Al", "quadrupole_coupling_size_MHz": 8.31, "highest_NQR_line_MHz": 2.49}, "Al2": {"Vzz_1e21_V_per_m2": 1.41, "asymmetry": 0.0, "Vzz_axis": "along c", "isotope": "27Al", "quadrupole_coupling_size_MHz": 4.99, "highest_NQR_line_MHz": 1.5}, "Al3": {"Vzz_1e21_V_per_m2": -1.0, "asymmetry": 0.67, "Vzz_axis": "at right angles to c", "isotope": "27Al", "quadrupole_coupling_size_MHz": 3.53, "highest_NQR_line_MHz": 0.987}, "Al4": {"Vzz_1e21_V_per_m2": 0.7, "asymmetry": 0.33, "Vzz_axis": "at 31° to its shortest bond (to Al)", "isotope": "27Al", "quadrupole_coupling_size_MHz": 2.49, "highest_NQR_line_MHz": 0.733}}}, "structure": {"cell": {"a": 5.441, "c": 9.071}, "sites": [["Y", "1a", 0, 0, 0], ["Y", "1a", 0, 0, 0.3674], ["Y", "1b", "1/3", "2/3", 0.5055], ["Hf", "1b", "1/3", "2/3", 0.8676], ["Al", "1c", "2/3", "1/3", 0.4376], ["Al", "1c", "2/3", "1/3", 0.935], ["Al", "3d", 0.4961, 0.5039, 0.1795], ["Al", "3d", 0.8365, 0.1635, 0.6927]], "relaxed_in": "r²SCAN", "starting_structure": "a calculated one from the Alexandria database"}, "ground_state": {"method": "r²SCAN", "program": "dft", "energy_above_hull_meV_per_atom": 38, "magnetic_order": "none"}, "notes_on_the_results": {"notes": ["By Löwdin's projections, Al1's p orbital along the axis of Vzz holds 0.61 electrons, and the two across it 0.84 each on average; Al2's p orbital along the axis of Vzz holds 0.64 electrons, and the two across it 0.82 each on average; Al3's p orbital along the axis of Vzz holds 0.84 electrons, and the two across it 0.75 each on average. These counts move charge from anions to cations, so they compare only between sites with like neighbours, and to about 0.03 electron. In our tests such counts followed large changes of a gradient, but not always those of about 10%.", "At Y1, Y2, Y3 and Hf, a coarser mesh of k-points may change the gradient by up to a quarter, or by 0.04 × 10²¹ V/m² where it is small."]}, "run_times": {"this_property": ["r²SCAN single point with electric field gradients (12 atoms, 972 k-points): 13 s on 16 vCPUs (AMD EPYC).", "r²SCAN single point with electric field gradients (12 atoms, 450 k-points): 35 s on 4 vCPUs (Intel Xeon).", "r²SCAN single point (12 atoms, 450 k-points): 22 s on 4 vCPUs (AMD EPYC).", "Together these used 7.3 vCPU-minutes."]}}